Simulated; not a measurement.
{"series": "Core levels after a step on several surfaces: first Si₂Cl₆ binds at X–H and loses Cl as HCl; and in this step the grafted group loses Cl as HCl to another X–H", "what_changes": "the surface", "about": "These values are gathered from the members' own records, and the series may have further members that aren't given here. A pair of members is compared in the methods that have both. The methods disagree on it if two put it in opposite orders, each by more than any stated margin, and it's otherwise too close to tell if one is within that margin. Signs are counted likewise. A percentage is null where the mean size is within the margin. Agreement between methods doesn't show that they're right.", "quantities": [{"quantity": "Si 2p3/2 binding energy from the clean face's vacuum level, in eV", "methods_and_checks": ["Plane-wave PAW DFT in VASP 6.6.1, as the difference of total energies with and without a core hole, corrected on a surface for the hole's periodic images. Each functional takes the same structure, which r²SCAN+rVV10 in our DFT code relaxed, mostly from a learned potential's proposal. Each element's binding energies are tied to one measured line, so the functionals' agreement on their size shows little, and it's their changes between members that test them. The runs have a frozen core, and on our test molecules r²SCAN's 2p shifts of Al, Si, P and S were on average 6 to 7% larger than all-electron PySCF's, by up to 0.6 eV, and some metals' were off by as large a share or more. A small shift whose initial- and final-state parts nearly cancel can be off by a larger one. A member with unlike atoms of an element gives the sort that its note names. Unless the quantity names an element, that atom can be of another element from one member to the next, as the one that binds comes first. Outside metals each face has its own zero, its vacuum level, so a change of binding energy between faces includes that of their potentials, and spectra wouldn't show it as it stands. Members can differ in their site and coverage, and their own records have the known errors."], "members": [{"member": "Si(100)-(2×1), with one OH and one H on each dimer, and every OH on the same side of the row", "note": "2p3/2 of Si in Cl4Si2, bonded to Cl and Si, and to 2 O of the surface; its sort is unchecked against measurements", "r²SCAN": 106.82, "HSE06": 106.91, "PBEsol": 106.66}, {"member": "amorphous InGaZnO₄ with 6.9 OH per nm²", "note": "2p3/2 of Si in Cl4Si2, bonded to Cl and Si, and to 2 O of the surface; its sort is unchecked against measurements", "r²SCAN": 106.68, "HSE06": 106.82, "PBEsol": 106.49}, {"member": "amorphous SiO₂ with 4.1 OH per nm²", "note": "2p3/2 of Si in Cl4Si2, bonded to Cl and Si, and to 2 O of the surface; its sort is unchecked against measurements", "r²SCAN": 108.55, "HSE06": 108.66, "PBEsol": 108.36}, {"member": "hydroxylated α-Al₂O₃(0001), with 15.3 bridging OH per nm²", "note": "2p3/2 of Si in Cl4Si2, bonded to Cl and Si, and to 2 O of the surface; its own record has a doubt; its sort is unchecked against measurements", "r²SCAN": 106.14, "HSE06": 106.22, "PBEsol": 106.01}, {"member": "β-Si₃N₄(0001) with 6.0 NH₂ and 6.0 NH per nm²", "note": "2p3/2 of Si in Cl4Si2, bonded to Cl and Si, and to 2 N of the surface; its own record has a doubt; its sort is unchecked against measurements", "r²SCAN": 104.98, "HSE06": 105.06, "PBEsol": 104.9}], "agreement": {"margin": 0.1, "all methods": {"on_each_member's_sign": {"agree": 5, "disagree": 0}, "on_each_pair's_order": {"agree": 9, "disagree": 0, "too_close_to_tell": 1}}, "HSE06 against r²SCAN": {"on_each_member's_sign": {"agree": 5, "disagree": 0}, "on_each_pair's_order": {"agree": 9, "disagree": 0, "too_close_to_tell": 1}, "mean_difference": 0.1, "mean_absolute_difference_as_percent_of_the_mean_size": 0.1, "mean_absolute_difference_in_changes_between_members_as_percent_of_their_mean_size": 1.9}, "PBEsol against r²SCAN": {"on_each_member's_sign": {"agree": 5, "disagree": 0}, "on_each_pair's_order": {"agree": 10, "disagree": 0}, "mean_difference": -0.15, "mean_absolute_difference_as_percent_of_the_mean_size": 0.1, "mean_absolute_difference_in_changes_between_members_as_percent_of_their_mean_size": 3.6}}}, {"quantity": "Cl 2p3/2 binding energy from the clean face's vacuum level, in eV", "methods_and_checks": ["Plane-wave PAW DFT in VASP 6.6.1, as the difference of total energies with and without a core hole, corrected on a surface for the hole's periodic images. Each functional takes the same structure, which r²SCAN+rVV10 in our DFT code relaxed, mostly from a learned potential's proposal. Each element's binding energies are tied to one measured line, so the functionals' agreement on their size shows little, and it's their changes between members that test them. The runs have a frozen core, and on our test molecules r²SCAN's 2p shifts of Al, Si, P and S were on average 6 to 7% larger than all-electron PySCF's, by up to 0.6 eV, and some metals' were off by as large a share or more. A small shift whose initial- and final-state parts nearly cancel can be off by a larger one. A member with unlike atoms of an element gives the sort that its note names. Unless the quantity names an element, that atom can be of another element from one member to the next, as the one that binds comes first. Outside metals each face has its own zero, its vacuum level, so a change of binding energy between faces includes that of their potentials, and spectra wouldn't show it as it stands. Members can differ in their site and coverage, and their own records have the known errors."], "members": [{"member": "Si(100)-(2×1), with one OH and one H on each dimer, and every OH on the same side of the row", "note": "2p3/2 of Cl in Cl4Si2, bonded to Si; its sort is unchecked against measurements", "r²SCAN": 204.82, "HSE06": 204.84, "PBEsol": 204.76}, {"member": "amorphous InGaZnO₄ with 6.9 OH per nm²", "note": "2p3/2 of Cl in Cl4Si2, bonded to Si; its sort is unchecked against measurements", "r²SCAN": 205.22, "HSE06": 205.28, "PBEsol": 205.11}, {"member": "amorphous SiO₂ with 4.1 OH per nm²", "note": "2p3/2 of Cl in Cl4Si2, bonded to Si; its sort is unchecked against measurements", "r²SCAN": 205.74, "HSE06": 205.75, "PBEsol": 205.67}, {"member": "hydroxylated α-Al₂O₃(0001), with 15.3 bridging OH per nm²", "note": "2p3/2 of Cl in Cl4Si2, bonded to Si; the mean of 1 at 203.57 and 3 at 204.39 in r²SCAN; its own record has a doubt; its sort is unchecked against measurements", "r²SCAN": 204.18, "HSE06": 204.17, "PBEsol": 204.14}, {"member": "β-Si₃N₄(0001) with 6.0 NH₂ and 6.0 NH per nm²", "note": "2p3/2 of Cl in Cl4Si2, bonded to Si; the mean of 1 at 202.18 and 3 at 203.19 in r²SCAN; its own record has a doubt; its sort is unchecked against measurements", "r²SCAN": 202.93, "HSE06": 202.92, "PBEsol": 202.93}], "agreement": {"margin": 0.1, "all methods": {"on_each_member's_sign": {"agree": 5, "disagree": 0}, "on_each_pair's_order": {"agree": 10, "disagree": 0}}, "HSE06 against r²SCAN": {"on_each_member's_sign": {"agree": 5, "disagree": 0}, "on_each_pair's_order": {"agree": 10, "disagree": 0}, "mean_difference": 0.014, "mean_absolute_difference_as_percent_of_the_mean_size": 0.0, "mean_absolute_difference_in_changes_between_members_as_percent_of_their_mean_size": 2.6}, "PBEsol against r²SCAN": {"on_each_member's_sign": {"agree": 5, "disagree": 0}, "on_each_pair's_order": {"agree": 10, "disagree": 0}, "mean_difference": -0.056, "mean_absolute_difference_as_percent_of_the_mean_size": 0.0, "mean_absolute_difference_in_changes_between_members_as_percent_of_their_mean_size": 3.8}}}, {"quantity": "shift from the substrate's own line, of a surface atom that the species has changed, in eV", "methods_and_checks": ["Plane-wave PAW DFT in VASP 6.6.1, as the difference of total energies with and without a core hole, corrected on a surface for the hole's periodic images. Each functional takes the same structure, which r²SCAN+rVV10 in our DFT code relaxed, mostly from a learned potential's proposal. Each element's binding energies are tied to one measured line, so the functionals' agreement on their size shows little, and it's their changes between members that test them. The runs have a frozen core, and on our test molecules r²SCAN's 2p shifts of Al, Si, P and S were on average 6 to 7% larger than all-electron PySCF's, by up to 0.6 eV, and some metals' were off by as large a share or more. A small shift whose initial- and final-state parts nearly cancel can be off by a larger one. A member with unlike atoms of an element gives the sort that its note names. Unless the quantity names an element, that atom can be of another element from one member to the next, as the one that binds comes first. Outside metals each face has its own zero, its vacuum level, so a change of binding energy between faces includes that of their potentials, and spectra wouldn't show it as it stands. Members can differ in their site and coverage, and their own records have the known errors."], "members": [{"member": "amorphous InGaZnO₄ with 6.9 OH per nm²", "note": "1s of surface O bonded to Ga, and to Si of the species; its sort is unchecked against measurements", "r²SCAN": 1.44, "HSE06": 1.47, "PBEsol": 1.32}, {"member": "amorphous SiO₂ with 4.1 OH per nm²", "note": "1s of surface O bonded to Si, and to Si of the species; its sort is unchecked against measurements", "r²SCAN": -0.03, "HSE06": -0.01, "PBEsol": -0.01}, {"member": "hydroxylated α-Al₂O₃(0001), with 15.3 bridging OH per nm²", "note": "1s of surface O bonded to 2 Al, and to Si of the species; its own record has a doubt; its sort is unchecked against measurements", "r²SCAN": 0.82, "HSE06": 0.83, "PBEsol": 0.78}, {"member": "β-Si₃N₄(0001) with 6.0 NH₂ and 6.0 NH per nm²", "note": "1s of surface N bonded to H and Si, and to Si of the species; its own record has a doubt; its sort is unchecked against measurements", "r²SCAN": 1.05, "HSE06": 1.03, "PBEsol": 0.98}], "agreement": {"margin": 0.1, "all methods": {"on_each_member's_sign": {"agree": 3, "disagree": 0, "too_close_to_tell": 1}, "on_each_pair's_order": {"agree": 6, "disagree": 0}}, "HSE06 against r²SCAN": {"on_each_member's_sign": {"agree": 3, "disagree": 0, "too_close_to_tell": 1}, "on_each_pair's_order": {"agree": 6, "disagree": 0}, "mean_difference": 0.01, "mean_absolute_difference_as_percent_of_the_mean_size": 2.4, "mean_absolute_difference_in_changes_between_members_as_percent_of_their_mean_size": 3.4}, "PBEsol against r²SCAN": {"on_each_member's_sign": {"agree": 3, "disagree": 0, "too_close_to_tell": 1}, "on_each_pair's_order": {"agree": 6, "disagree": 0}, "mean_difference": -0.0525, "mean_absolute_difference_as_percent_of_the_mean_size": 7.5, "mean_absolute_difference_in_changes_between_members_as_percent_of_their_mean_size": 9.7}}}]}